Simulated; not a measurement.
{"title": "Selective deposition: binding and first reactions of Mo(CO)₆ [hexacarbonylmolybdenum] on bare Rh(111)", "notation": "A star marks what is bound to the surface. CO is carbonyl.", "series": [{"series": "Selective deposition: Mo(CO)₆ [hexacarbonylmolybdenum] on each surface", "what_changes": "the surface"}, {"series": "Selective deposition: each precursor on bare Rh(111)", "what_changes": "the precursor"}], "method": {"slab": "The slab was cut from the bulk crystal, with 4 atomic layers. The lowest 2 are held at the bulk's places. For this record DFT relaxed all but the 32 held atoms of the slab's 64 (Rh₆₄), in a periodic cell of 10.71 by 10.71 Å at 120° (0.99 nm²) that is 27.5 Å high.", "dft": "Plane-wave PAW DFT, with a cutoff of 540 eV (around which the plane waves fade out), a 3×3 mesh of k-points centred on Γ, Gaussian smearing of 0.2 eV and a dipole correction. Each gas is one molecule in a box, at the same cutoff. Structures were converged on r²SCAN+rVV10's own forces, to 0.03 eV/Å unless a doubt says otherwise, by our optimiser, in which a learned potential only chooses the next point. Each energy is then a single point with a search for lower electronic states, magnetic ones included. That search keeps the slab's magnetic order. The values in optB88-vdW, rev-vdW-DF2 and RPBE are such single points on r²SCAN+rVV10's structures, and not those methods' own minima or saddles. RPBE has no dispersion term, so can put a state that dispersion binds, as it does a large adsorbed molecule, far too high.", "search_for_poses": "Poses of the whole molecule were proposed by the learned potential PET-MAD-S 1.6.0 and another learned potential, from 240 starts and by brief heating. DFT relaxed 7 of the lowest. The bound state is the lowest that stayed whole, of those and of the reactions' own starts, and a lower one may exist.", "search_for_reactions": "The sorts of reaction were chosen by rule, from the molecule's groups and the face's sites. Each was searched with the potential PET-MAD (PET-MAD-S 1.6, learned from r²SCAN without spin), with D3(BJ) added, from many docked starts at a few sites of each kind and from the lowest poses, by climbing from half-made bonds and by driving them. DFT followed the likeliest paths of the likeliest sorts, going by their tops and by how firmly their products are held. A product is its own path's, and a lower one may lie at another site. No barrier was searched for between the gas, the bound state and a path's own start. A lower path, or another reaction altogether, may exist.", "warnings": "The optimiser's points go through the program's interface for dynamics, which can warn of a trajectory's energy whenever the search jumps to an unrelated structure. A real change of electronic state at a given structure shows against its single point, and is then listed as a doubt.", "states": "All of these are r²SCAN+rVV10's, unless a key names another method. An atom's number is its place in the cell, and a bonded neighbour is any atom within about 1.3 times the sum of the covalent radii, which at a saddle can be a mere contact. Energies count from the surface before the step, with any arriving gas far away. An imaginary wavenumber is from DFT's curvature along a direction that the optimiser's model gave, so its size is a lower limit. Atoms' moments are Hirshfeld's. Where a molecule has no bound empty level, its LUMO is a state of its box. A d band's centre is taken from 10 eV below the Fermi level to 5 eV above. The dipole is the whole cell's, and is positive where its positive end is on top. Positions are those of the molecule and the atoms that hold it, with the vacuum along +z."}, "known_errors": ["This method's transition states missed our check against measurements: r²SCAN+rVV10 put 18 of 19, mostly of small molecules on silicon and metals, lower against the gas than experiments do, and was off by 0.38 eV on average (76% of their mean size, or 3.7 decades in a rate at 250 °C), and rev-vdW-DF2 by 0.30 eV (59%). A second check judged r²SCAN+rVV10's mean errors by pass marks that we fixed beforehand. Its measurements are mostly of small molecules, and its desorptions mostly of weakly bound ones, near 200 K. The 55 free-energy barriers to desorption from metals were 22% off, mostly too high, which passes, but is no better than guessing one value for all (rev-vdW-DF2 was 30% off, mostly too low, and misses). Without Au and Ag r²SCAN+rVV10's error is 32%, which would miss. The 31 on bare oxides and graphite were 18% off, which passes (rev-vdW-DF2 was 29% off, and misses). The 20 prefactors of desorption were 1.5 decades off, mostly too high, which only just passes, but is no better than guessing one value for all. The 16 free-energy barriers to a first reaction on metals were 26% off, mostly too low, which misses (rev-vdW-DF2 was 26% off, mostly too low, and misses). The 14 free-energy barriers to a layer's decomposition on metals were 51% off, mostly too high, which misses, and is no better than guessing one value for all (rev-vdW-DF2 was 50% off, and misses). The worst was four times too high, in a perfect layer that left its fragments no free site, and 3 more layers gave no value. The 10 chances that a precursor reacts at a collision were 4.2 decades off, too high in 8, which misses, and is no better than guessing one value for all (rev-vdW-DF2 was 4.0 decades off, too high in 8, and misses). About half of those references are our estimates from the dose that saturates a face, whereas the calculation is for its best site. The 12 chances that H₂ or CH₄ reacts at a collision with a metal were 1.6 decades off, too high in 12, which passes (rev-vdW-DF2 was 1.0 decades off, too high in 10, and passes). The 43 full layers' densities were 27% off, which misses. On metals the outcome was right for 42 of 43 molecules that react on heating, and 18 of 27 that leave whole, which misses. Another 5 of its slowest cases hadn't ended. No rate was checked for a precursor of Mo, Ru or Hf, on a native oxide, or for any precursor on a layer.", "In r²SCAN+rVV10, 39 bound states moved by 0.02 eV on average (1% of the binding), and by 0.2 eV at most. The tops of 34 fastest reactions moved by 0.11 eV (11% of the barrier): four were lower by 0.1 to 0.5 eV, and three were higher, the worst by 0.8 and 1.2 eV. Once a slower reaction's top fell by 0.5 eV, which made it the fastest. Both searches share their potentials and their rules for sites, so they can miss the same path.", "Outside the rates, energies are electronic ones, extrapolated to no smearing, with no zero-point, thermal or entropy terms and no spin–orbit coupling. They hold for this slab and coverage, and the slab's size wasn't varied for this case.", "The face is one ideal slab, without steps, defects or impurities other than any that its description names, and it carries one such molecule in each cell.", "These are calculated steps on ideal slabs, and no forecast of whether or where a film grows, even where the methods agree. A rule that we built on such steps called 22 of 50 published cases of selective deposition rightly (44%), where always saying “no selectivity” gets 25."], "doubts": ["Some of these results are doubtful; see the notes after them."], "binding": {"value": {"quantity": "adsorption energy, which is negative where it binds. With its sign turned it's the barrier to desorption, if none lies in the way of adsorption", "eV": {"r²SCAN+rVV10": -3.62, "optB88-vdW": -2.82, "rev-vdW-DF2": -2.93, "RPBE": -0.87}, "agreement": "The slab's 3 methods with dispersion agree on the sign, and span 0.80 eV, or 22% of r²SCAN+rVV10's value. RPBE, without dispersion, has the same sign as r²SCAN+rVV10."}, "relaxed_poses_above_the_lowest_in_r²SCAN+rVV10_eV": "0.00 (it reacted), 0.61 (it reacted), 0.61 (it reacted), 0.87 (it reacted), 1.33 (it reacted), 4.74, 4.76. These are the relaxations' own energies, before any search for a lower magnetic state.", "held_by": "3 bonds between its C and the face's Rh and 3 bonds between its Mo and the face's Rh", "shortest_distances_Å": {"its C to the face's Rh": 1.9, "its Mo to the face's Rh": 2.79}, "its_most_stretched_bond": "Mo–C, by 15%", "states": {"the surface alone": {"bonded_neighbours_Å": {"Rh49": "9 Rh at 2.66 to 2.68", "Rh50": "9 Rh at 2.66 to 2.68"}, "bader_charges_e": {"Rh49": -0.05, "Rh50": -0.05}, "moments_muB": {"cell": 0.5, "Rh49": -0.46, "Rh50": -0.46}, "work_function_eV": 5.22, "d_band_centres_from_the_fermi_level_eV": {"Rh49": -1.95, "Rh50": -1.95}, "cell's_moment_by_method_muB": {"r²SCAN+rVV10": 0.5, "rev-vdW-DF2": 0.0, "optB88-vdW": 0.0, "RPBE": 0.0}, "dipole_e_Å": 0.01}, "the free molecule": {"bonded_neighbours_Å": {"Mo65": "C74 2.05, C66 2.05, C72 2.05, C70 2.05, C68 2.05, C76 2.05", "C66": "O67 1.14, Mo65 2.05", "C74": "O75 1.14, Mo65 2.05"}, "bader_charges_e": {"Mo65": 1.45, "C66": 0.93, "C74": 0.93}, "homo_lumo_gap_eV": {"r²SCAN+rVV10": 3.91}}, "the bound molecule": {"bonded_neighbours_Å": {"Rh49": "C66 1.91, 9 Rh at 2.67 to 2.83, Mo65 2.80", "Rh50": "C74 1.90, 9 Rh at 2.68 to 2.83, Mo65 2.81", "Mo65": "C68 2.00, C76 2.00, C72 2.01, C70 2.30, C66 2.33, C74 2.37, Rh61 2.79, Rh49 2.80, Rh50 2.81", "C66": "O67 1.17, Rh49 1.91, Mo65 2.33", "C74": "O75 1.17, Rh50 1.90, Mo65 2.37"}, "bader_charges_e": {"Rh49": -0.02, "Rh50": -0.02, "Mo65": 1.36, "C66": 0.83, "C74": 0.84, "sum over the atoms from the gas": -0.34}, "moments_muB": {"cell": 1.13, "Rh49": -0.09, "Rh50": -0.09, "Mo65": 0.01, "C66": 0.0, "C74": 0.0}, "work_function_eV": 5.65, "dipole_e_Å": -0.24}}, "vibrations": {"method": "r²SCAN+rVV10, harmonic, with imaginary wavenumbers written as negative", "moving_atoms": "C6MoO6", "zero_point_energy_less_the_reactants_eV": -0.03, "wavenumbers_per_cm": [2096, 2039, 2036, 1839, 1825, 1813, 587, 579, 574, 508, 487, 484, 476, 447, 424, 420, 417, 413, 400, 398, 397, 308, 244, 243, 210, 177, 159, 150, 93, 88, 82, 81, 79, 74, 44, 39, 34, 27, 7]}, "positions_Å": "Rh49 0.05 6.16 12.70; Rh50 -1.34 8.56 12.70; Rh61 -2.73 6.16 12.69; Mo65 -1.35 6.93 14.99; C66 0.64 5.84 14.48; O67 1.49 5.38 15.14; C68 -1.32 5.35 16.22; O69 -1.30 4.46 16.94; C70 -3.27 5.76 14.48; O71 -4.09 5.21 15.12; C72 -0.02 7.74 16.25; O73 0.72 8.20 16.99; C74 -1.38 9.24 14.47; O75 -1.41 10.19 15.16; C76 -2.74 7.71 16.22; O77 -3.52 8.14 16.93"}, "notes_on_the_binding": ["In optB88-vdW the atoms' moments differ much from r²SCAN+rVV10's in the surface alone and the bound molecule.", "In rev-vdW-DF2 the atoms' moments differ much from r²SCAN+rVV10's in the surface alone and the bound molecule.", "In RPBE the atoms' moments differ much from r²SCAN+rVV10's in the surface alone and the bound molecule."], "reactions": [{"sort": "scission of its Mo–CO bond", "equation": "Mo(CO)₆ → Mo(CO)₅* + CO*", "reacting_bonds": {"where_the_path's_search_began": "with the molecule's Mo brought to a Rh atom bonded to nine Rh, and its C to a Rh atom bonded to nine Rh", "bonds_to_break": ["Mo65–C70"], "pairs_that_the_search_drew_together": ["Mo65–Rh50", "C70–Rh61"]}, "outcome": "No barrier was found along this path. DFT followed it downhill to the reacted state. It starts 3.62 eV below the reactants apart, with the gas's nearest atom 1.9 Å from one of the surface's. That took a rough scan of the bonds' lengths out of a shallow minimum, which rose by no more than 0.01 eV. The product has a lower form, which a learned potential found and DFT relaxed, and the way to it wasn't calculated. The reaction energy is that form's.", "values": [{"quantity": "reaction energy with all the products on the surface, from the reactants apart", "eV": {"r²SCAN+rVV10": -5.13, "optB88-vdW": -4.18, "rev-vdW-DF2": -4.35, "RPBE": -1.96}, "agreement": "The slab's 3 methods with dispersion agree on the sign, and span 0.95 eV, or 19% of r²SCAN+rVV10's value. RPBE, without dispersion, has the same sign as r²SCAN+rVV10."}], "notes": ["In optB88-vdW the atoms' moments differ much from r²SCAN+rVV10's in the surface before the step, the path's start, the path's end and the settled product.", "In rev-vdW-DF2 the atoms' moments differ much from r²SCAN+rVV10's in the surface before the step, the path's start, the path's end and the settled product.", "In RPBE the atoms' moments differ much from r²SCAN+rVV10's in the surface before the step, the path's start, the path's end and the settled product."], "states": [{"state": "the path's start", "is": "a minimum", "energy_eV": -3.62, "lengths_Å": {"Mo65–C70": 2.3, "Mo65–Rh50": 2.81, "C70–Rh61": 1.92}, "bonded_neighbours_Å": {"Rh50": "C74 1.90, 9 Rh at 2.68 to 2.83, Mo65 2.81", "Rh61": "C70 1.92, 9 Rh at 2.67 to 2.83, Mo65 2.79", "Mo65": "C68 2.00, C76 2.00, C72 2.01, C70 2.30, C66 2.33, C74 2.37, Rh61 2.79, Rh49 2.80, Rh50 2.81", "C70": "O71 1.17, Rh61 1.92, Mo65 2.30"}, "bader_charges_e": {"Rh50": -0.02, "Rh61": -0.03, "Mo65": 1.36, "C70": 0.82, "sum over the atoms from the gas": -0.34}, "moments_muB": {"cell": 1.13, "Rh50": -0.09, "Rh61": -0.09, "Mo65": 0.01, "C70": 0.0}, "work_function_eV": 5.65, "dipole_e_Å": -0.24, "other_bonds_since_the_reactants": "Rh49–Mo65, Rh49–C66, Rh50–C74 and Rh61–Mo65 formed"}, {"state": "the path's end", "is": "a minimum", "energy_eV": -4.31, "lengths_Å": {"Mo65–C70": 4.51, "Mo65–Rh50": 2.71, "C70–Rh61": 3.4}, "bonded_neighbours_Å": {"Rh50": "C74 2.01, 9 Rh at 2.65 to 2.80, Mo65 2.71", "Rh61": "Mo65 2.63, 9 Rh at 2.65 to 2.74", "Mo65": "C72 2.02, C76 2.04, C68 2.04, C74 2.17, C66 2.18, Rh61 2.63, Rh50 2.71, Rh49 2.72", "C70": "O71 1.18, Rh56 2.06, Rh57 2.08, Rh60 2.08"}, "bader_charges_e": {"Rh50": -0.03, "Rh61": -0.17, "Mo65": 1.37, "C70": 0.78, "sum over the atoms from the gas": -0.4}, "moments_muB": {"cell": 1.21, "Rh50": -0.1, "Rh61": -0.18, "Mo65": 0.0, "C70": 0.0}, "work_function_eV": 5.68, "dipole_e_Å": -0.25, "other_bonds_since_the_reactants": "Rh49–Mo65, Rh49–C66, Rh50–C74, Rh56–C70, Rh57–C70, Rh60–C70 and Rh61–Mo65 formed"}, {"state": "the settled product", "bonded_neighbours_Å": {"Rh50": "C74 2.12, Mo65 2.62, 9 Rh at 2.66 to 2.74", "Rh61": "C68 2.04, 9 Rh at 2.63 to 2.75, Mo65 2.65", "Mo65": "C74 2.00, C76 2.03, C72 2.03, C66 2.24, O69 2.35, Rh50 2.62, Rh61 2.65, Rh49 2.78", "C70": "O71 1.14, Rh56 1.83"}, "bader_charges_e": {"Rh50": -0.05, "Rh61": -0.08, "Mo65": 1.44, "C70": 1.05}, "moments_muB": {"cell": 1.83, "Rh50": -0.09, "Rh61": -0.09, "Mo65": 0.0, "C70": 0.0}, "work_function_eV": 5.65, "dipole_e_Å": -0.24}], "positions_Å": {"the settled product": "Rh49 0.05 6.19 12.69; Rh50 -1.34 8.54 12.54; Rh56 -1.33 13.15 12.68; Rh60 -3.99 3.88 12.64; Rh61 -2.69 6.21 12.48; Rh64 -1.31 3.84 12.57; Mo65 -1.62 7.12 14.72; C66 0.34 6.03 14.63; O67 1.14 5.54 15.33; C68 -2.62 4.73 13.88; O69 -2.43 4.94 15.08; C70 -1.29 13.18 14.51; O71 -1.26 13.19 15.66; C72 -0.88 7.43 16.58; O73 -0.40 7.68 17.59; C74 -0.89 8.97 14.56; O75 -0.39 10.03 14.81; C76 -3.40 7.78 15.43; O77 -4.39 8.14 15.89"}, "notes_on_the_results": {"doubts": ["In its product's settled form a further bond (Mo–C) is 32% longer than in the gas, and so has all but parted."]}}], "rates": {"about": "Rates are by transition-state theory, from each named method's energies on r²SCAN+rVV10's structures, with a value for each temperature. The spread is the range of the methods' logarithms. rev-vdW-DF2 and optB88-vdW are close kin, so their agreement shows little. Gases are ideal, with their translation, rigid rotation, symmetry number and spin. Calculated vibrations are r²SCAN+rVV10's harmonic ones, of the whole molecule and of the surface's light atoms that it engages. A small imaginary one counts as real, and any under 50 cm⁻¹ is raised to that. Every site is taken to cover 0.2 nm², to match the calculated one, to ignore its neighbours and to trap each molecule that strikes it while it's empty. Desorption follows from that by detailed balance. “At once” marks a constant over kT/h, about 10¹³ s⁻¹, where this theory fails and no spread is given. A reaction's rate is how fast an unreacted site is converted for good, if that were its only reaction. A product can fall back until its by-product leaves, or until a further step uses it up, which is assumed to take a second. Only the time that a site spends unreacted is counted, so a rate can exceed that step's. A reaction with no barrier, whose product lies below the bound molecule, is taken straight from the gas, with no wait as that molecule, so its rate is an upper limit. The rate includes the wait for a molecule, so it can't exceed the collisions, and methods that all reach that limit may still differ on the barrier. Tunnelling, other conformers and a weakly bound molecule's free gliding are left out, so the spread isn't the whole error. These are single steps on an ideal face, and not rates of growth.", "celsius": [150, 250, 350, 450], "gas_pressure_Pa": 10, "log10_collisions_with_a_site_per_second": [4.2, 4.2, 4.1, 4.1], "the_whole_molecule": {"vibrations": "calculated", "entropy_of_adsorption_J_per_mol_K_at_250_C_and_1_bar": -189, "desorption": {"log10_prefactor_per_second_at_250_C": 17.8, "arrhenius_activation_energy_eV_at_250_C": {"r²SCAN+rVV10": 3.56, "rev-vdW-DF2": 2.87, "optB88-vdW": 2.77}, "log10_rate_constant_per_second": {"r²SCAN+rVV10": [-24.6, -16.5, -11.0, -7.0], "rev-vdW-DF2": [-16.4, -9.8, -5.4, -2.2], "optB88-vdW": [-15.1, -8.8, -4.6, -1.5], "spread": [9.5, 7.7, 6.4, 5.5]}}, "log10_share_of_sites_taken_if_it_did_not_react": {"r²SCAN+rVV10": [0.0, 0.0, 0.0, 0.0], "rev-vdW-DF2": [0.0, 0.0, 0.0, 0.0], "optB88-vdW": [0.0, 0.0, 0.0, 0.0], "spread": [0.0, 0.0, 0.0, 0.0]}}, "reactions": [{"equation": "Mo(CO)₆ → Mo(CO)₅* + CO*", "note": "No barrier was found on the path to its product, so its rate is an upper limit.", "vibrations": "calculated", "log10_chance_that_a_colliding_molecule_reacts_before_it_leaves": {"r²SCAN+rVV10": [0.0, 0.0, 0.0, 0.0], "rev-vdW-DF2": [0.0, 0.0, 0.0, 0.0], "optB88-vdW": [0.0, 0.0, 0.0, 0.0], "spread": [0.0, 0.0, 0.0, 0.0]}, "log10_rate_per_site_per_second": {"r²SCAN+rVV10": [4.2, 4.2, 4.1, 4.1], "rev-vdW-DF2": [4.2, 4.2, 4.1, 4.1], "optB88-vdW": [4.2, 4.2, 4.1, 4.1], "spread": [0.0, 0.0, 0.0, 0.0]}}]}, "notes_on_the_results": {"doubts": ["In r²SCAN+rVV10 this slab is slightly lower with weak magnetic moments, which are probably an artefact of the functional.", "The search for poses also met a reacted state (Mo(CO)₆ → MoC₄O₄* + CO* + CO*) at about -5.4 eV in r²SCAN+rVV10, below the bound molecule and every product on the surface that is given. No path to it is given, so the molecule may be held more firmly than these values and rates suggest."]}, "run_times": ["placing of the adsorbate's starts, by geometry alone: 4 s on 4 vCPUs (AMD EPYC).", "relaxations with a learned potential, and not DFT, 2 runs (77 atoms): 2 to 42 s each on one shared H100.", "anneals by molecular dynamics, and relaxations with a learned potential, and not DFT, 3 runs (77 atoms): 24 to 50 s each on one shared H100.", "search for poses with the learned potential PET-MAD-S 1.6.0 and D3 (77 atoms): 1,505 s on 16 vCPUs (AMD EPYC).", "r²SCAN+rVV10 relaxation, with the learned potential PET-MAD choosing the steps (64 atoms): 139 s on 16 vCPUs (Intel Xeon).", "r²SCAN+rVV10 single point, with a search for lower electronic states (64 atoms): 3,830 s on 16 vCPUs (Intel Xeon).", "r²SCAN+rVV10 relaxation, with the learned potential PET-MAD choosing the steps, 10 runs (64 to 77 atoms): 266 to 4,156 s each on 32 vCPUs (AMD EPYC, Intel Xeon).", "r²SCAN+rVV10 single point, with a search for lower electronic states, 9 runs (64 to 77 atoms): 291 to 983 s each on 32 vCPUs (AMD EPYC, Intel Xeon).", "r²SCAN+rVV10 relaxation of a molecule in the DFT code, with the learned potential PET-MAD choosing the steps (13 atoms): 85 s on 8 vCPUs (AMD EPYC).", "r²SCAN+rVV10 single point of a molecule in the DFT code, with a search for lower electronic states (13 atoms): 46 s on 8 vCPUs (AMD EPYC).", "search for the step's paths with the learned potential PET-MAD and D3(BJ) (77 atoms): 1,668 s on 16 vCPUs (Intel Xeon).", "r²SCAN+rVV10 search for saddles and their ends in the DFT code, with the learned potential PET-MAD choosing the steps, 3 runs (77 atoms): 10,865 to 54,104 s each on 32 vCPUs (AMD EPYC, Intel Xeon).", "rev-vdW-DF2 single point, with a search for lower electronic states, 3 runs (64 to 77 atoms): 167 to 391 s each on 32 vCPUs (AMD EPYC, Intel Xeon).", "optB88-vdW single point, with a search for lower electronic states, 3 runs (64 to 77 atoms): 141 to 393 s each on 32 vCPUs (AMD EPYC, Intel Xeon).", "RPBE single point, with a search for lower electronic states, 3 runs (64 to 77 atoms): 136 to 390 s each on 32 vCPUs (AMD EPYC, Intel Xeon).", "rev-vdW-DF2 single point of a molecule in the DFT code, with a search for lower electronic states (13 atoms): 25 s on 8 vCPUs (AMD EPYC).", "optB88-vdW single point of a molecule in the DFT code, with a search for lower electronic states (13 atoms): 25 s on 8 vCPUs (AMD EPYC).", "RPBE single point of a molecule in the DFT code, with a search for lower electronic states (13 atoms): 19 s on 8 vCPUs (AMD EPYC).", "rev-vdW-DF2 single points on 3 structures in the DFT code, with a search for lower electronic states (77 atoms): 928 s on 32 vCPUs (Intel Xeon).", "optB88-vdW single points on 3 structures in the DFT code, with a search for lower electronic states (77 atoms): 444 s on 32 vCPUs (AMD EPYC).", "RPBE single points on 3 structures in the DFT code, with a search for lower electronic states (77 atoms): 1,591 s on 32 vCPUs (Intel Xeon).", "rev-vdW-DF2 single points on 2 structures in the DFT code, with a search for lower electronic states (77 atoms): 344 s on 32 vCPUs (AMD EPYC).", "optB88-vdW single points on 2 structures in the DFT code, with a search for lower electronic states (77 atoms): 697 s on 32 vCPUs (Intel Xeon).", "RPBE single points on 2 structures in the DFT code, with a search for lower electronic states (77 atoms): 366 s on 32 vCPUs (AMD EPYC).", "r²SCAN+rVV10 force constants by finite differences in the DFT code, 2 runs (77 atoms): 7,045 to 10,407 s each on 32 vCPUs (Intel Xeon).", "r²SCAN+rVV10 force constants by finite differences in the DFT code (13 atoms): 432 s on 8 vCPUs (AMD EPYC)."]}